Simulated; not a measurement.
{"material": "amorphous In₆₉Zn₃₁ oxide", "nominal_atomic_percent": {"In": 29.42, "O": 57.36, "Zn": 13.22}, "how_its_cells_were_made": "The learned potential PET-MAD-S 1.6 cooled 6 melts of about 102 atoms (starting temperature 2900 to 3300 K) at 68 to 210 K/ps, with its pressure corrected to DFT's, to 45% of their starting temperature, and then to 300 K in a few ps. VASP, in r²SCAN+rVV10 without spin, then relaxed each glass's atoms and volume at 0 K. Springs kept the hot anions from pairing. So fast a quench leaves more disorder than a real glass has, and the composition may really crystallise or unmix.", "cell": "Number 5 of 6. One cell's values scatter about the glass's.", "atoms_in_the_cell": {"In": 30, "O": 58, "Zn": 13}, "structure": {"method": "A learned potential's quench, last relaxed in r²SCAN+rVV10 by our DFT code.", "cubic_cell_side_angstrom": 10.982, "positions_angstrom": {"In": [[3.96, 6.83, 2.1], [1.28, 7.06, 4.8], [9.56, 4.55, 6.77], [6.7, 0.82, 0.32], [5.4, 8.81, 10.11], [8.04, 9.7, 8.82], [1.16, 3.1, 10.04], [1.56, 2.18, 2.85], [5.3, 4.68, 7.0], [9.22, 3.34, 1.72], [0.74, 10.39, 8.93], [3.77, 5.59, 10.05], [6.74, 8.47, 2.81], [1.7, 9.62, 2.0], [0.85, 5.45, 1.62], [1.45, 7.51, 10.12], [5.39, 10.77, 6.4], [9.32, 10.72, 6.35], [7.24, 3.96, 4.24], [4.61, 0.04, 2.41], [9.91, 0.6, 0.51], [9.29, 8.42, 0.23], [10.09, 9.19, 3.52], [7.4, 7.54, 5.88], [3.14, 8.73, 7.65], [7.41, 1.88, 7.53], [9.18, 6.18, 3.32], [3.95, 3.12, 1.25], [4.2, 8.37, 4.71], [6.77, 5.98, 0.91]], "O": [[0.25, 6.01, 6.3], [6.08, 9.04, 5.24], [10.57, 4.05, 0.13], [8.34, 5.51, 5.21], [3.44, 10.02, 5.96], [1.86, 9.43, 10.94], [8.23, 7.37, 1.67], [8.85, 0.55, 8.24], [9.57, 2.61, 6.0], [2.59, 0.56, 1.91], [6.22, 6.55, 7.25], [5.95, 9.82, 8.27], [3.24, 4.45, 6.47], [8.87, 8.69, 6.94], [6.73, 10.47, 2.42], [5.02, 1.89, 6.96], [7.72, 4.82, 2.38], [8.2, 10.33, 10.93], [10.6, 1.71, 2.25], [9.38, 6.03, 8.29], [2.46, 6.55, 0.72], [8.13, 2.32, 3.48], [4.8, 5.05, 0.9], [4.99, 4.28, 9.03], [10.5, 9.74, 1.55], [1.06, 1.58, 4.82], [0.49, 3.43, 7.97], [5.4, 4.09, 4.99], [8.43, 8.06, 4.13], [10.48, 4.54, 2.95], [7.73, 5.14, 10.3], [10.69, 6.8, 0.14], [5.48, 1.88, 1.65], [3.39, 3.02, 3.48], [10.08, 9.1, 9.39], [2.99, 7.33, 6.0], [7.34, 0.53, 5.96], [4.88, 10.55, 0.19], [3.2, 2.23, 10.23], [6.31, 1.82, 9.44], [1.18, 8.23, 8.17], [3.87, 7.59, 9.32], [1.15, 9.33, 4.16], [5.48, 6.95, 3.6], [2.5, 5.96, 3.43], [5.12, 0.64, 4.35], [7.41, 7.94, 9.86], [3.63, 8.98, 2.75], [9.34, 10.9, 4.31], [8.39, 2.07, 0.36], [0.48, 1.06, 10.21], [7.45, 3.93, 7.58], [5.55, 7.7, 0.96], [10.98, 7.23, 3.12], [0.38, 0.02, 6.9], [2.84, 10.59, 8.66], [1.93, 3.6, 1.21], [1.84, 5.33, 9.36]], "Zn": [[3.08, 0.17, 10.53], [9.96, 1.8, 4.2], [6.85, 3.63, 9.65], [10.39, 7.59, 7.67], [4.42, 2.18, 8.77], [9.78, 5.37, 10.04], [1.66, 4.99, 7.41], [7.46, 6.37, 8.71], [4.46, 2.3, 5.01], [7.22, 0.62, 3.96], [1.71, 10.79, 5.4], [0.41, 2.04, 6.68], [3.35, 4.67, 4.57]]}}, "density": {"method": "The volume that VASP's r²SCAN+rVV10 gave after the learned potential's quench.", "known_error": "It was 4% from the measured density (root mean square) in 45 oxide glasses and dense films.", "g_per_cm3": 6.55}, "thermal_conductivity": {"method": "Calculated by the harmonic theory of Allen and Feldman, in r²SCAN+rVV10 without spin, by our plane-wave PAW DFT code. That relaxed the cell's atoms again at its volume, to 0.003 eV/Å, and found its force constants by perturbation theory, at 500 eV and Γ. They were interpolated to 4×4×4 wavevectors, with the long-ranged forces of the Born charges. A mode's diffusivity sums its couplings to the others by the heat flux, and we gave that sum's delta function a Gaussian's standard deviation of 0.96 meV, which is four spacings of the lower half of the modes. The modes have Bose–Einstein statistics, and the structure is frozen at every temperature. Anharmonicity, the long free paths of sound waves, any electrons' heat and a film's interfaces are left out.", "known_error": "It usually reads low, and it failed its check on films. For about 55 bulk oxide glasses at room temperature, it gave a median 0.8 of the measured value, and 0.65 to 1.1 for eight in ten. About a quarter of those were measured as diffusivities, which we multiplied by our own heat capacities. For 19 oxide and nitride films the median was 0.8 too, but that range was 0.5 to 1.6, and it predicted the changes between one laboratory's films no better than assuming none. In–Zn and In–Ga–Zn oxides read 0.45 to 0.75, and no oxide of Hf or Zr could be checked. Other temperatures are nearly unchecked, and the cold values can be much lower still, as Si₃N₄'s was at 100 K.", "at_300_k_w_per_m_k": 0.767, "along_x_y_and_z_at_300_k_w_per_m_k": [0.767, 0.748, 0.787], "by_temperature_w_per_m_k": {"100 K": 0.444, "150 K": 0.576, "200 K": 0.666, "250 K": 0.726, "300 K": 0.767, "400 K": 0.816, "500 K": 0.842, "600 K": 0.857}}, "dielectric_response": {"method": "Perturbation theory in r²SCAN+rVV10 by our DFT code, on a shifted 2×2×2 mesh, with the ions' part from the harmonic modes at Γ. One soft mode can dominate that part in a cell.", "known_error": "These weren't themselves checked against measurements. In 356 oxide cells both constants were a median 2% above those of a method in VASP, whose static constant erred by about 25% against measured oxides. That one was 1.6 to 1.8 times too high for five of nine films with much La or Zr, and only 0.4 to 0.6 of the four highest measured constants, those of Nb₂O₅, SrTa₂O₆, LaLuO₃ and a bismuth borate.", "electronic_dielectric_constant": 4.55, "static_dielectric_constant": 14.8, "mean_born_charges_e": {"In": 3.2, "O": -2.14, "Zn": 2.14}}, "notes_on_the_results": {"remarks": ["3 of the 6 melts showed Bragg peaks at first, and ended amorphous only when cooled again, faster."]}, "run_times": ["r²SCAN+rVV10 relaxation, perturbation theory with a field and Allen–Feldman sums in our DFT code (101 atoms): 721 s on 16 vCPUs (AMD EPYC)."]}